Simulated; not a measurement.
{"series": "A molecule breaks one of a surface atom's bonds (the etchant: HF; the proton's relay: NH₃; the atom's end groups: H; the atom's bonds to the solid: 3; the kind of bond: one to the solid)", "what_changes": "the surface and its site, and where an atom has unlike bonds the one that breaks", "about": "These values are gathered from the members' own records, and the series may have further members that aren't given here. A pair of members is compared in the methods that have both. The methods disagree on it if two put it in opposite orders, each by more than any stated margin, and it's otherwise too close to tell if one is within that margin. Signs are counted likewise. A percentage is null where the mean size is within the margin. Agreement between methods doesn't show that they're right.", "quantities": [{"quantity": "the barrier from the lowest earlier minimum on the surface to the saddle, in eV", "methods_and_checks": ["Plane-wave PAW DFT on slabs in VASP 6.6.1, with no zero-point terms. A learned potential proposed the structures, r²SCAN+rVV10 converged them, and any other method is a single point on those. Where 17 saddles from the same search were set against experiments, mostly for small molecules on silicon and metals, r²SCAN+rVV10's energy from the gas was off by 0.38 eV on average (70% of their mean size), and too low in 16. Against seven measured activation energies of eliminations from silanes, halodisilanes and germanes in the gas, r²SCAN+rVV10 with zero-point terms was off by 0.18 eV on average (8%), and missed our mark on the changes between like reactions (0.28 eV off, or about 100% of their mean size). On those molecules ωB97M-V (7%) and CCSD(T) (5%) met our marks. The highest step of one atom's removal didn't predict the measured activation energies of eight whole etches of Si and SiO₂, and missed our mark. Three of those, all by halogens or their atoms, had a stage for which no path to a stable product was found, and the other five were off by 0.8 eV on average (about 80%). These checks, and any counts of repeated searches, are from calculations in our DFT code, another code. The quickest 26 of 28 steps that were searched afresh in both codes had the same sort of outcome, though in one a search found only a part of the path. Their r²SCAN+rVV10 barriers and other energies differed by a mean 0.018 eV (under 2%), and by at most 0.05 eV but for two reaction energies (0.13 and 0.28 eV), whose searches probably found different products. The other 2 weren't compared. RPBE has no dispersion term, so can put a state that dispersion binds, as it does a large adsorbed molecule, far too high. The methods' agreement is therefore also counted without it. A value “on a cluster” is a hybrid's on the slab, corrected to the named method on a cluster that is cut from it, and so isn't independent of that hybrid's."], "members": [{"member": "α-cristobalite SiO₂(101) with 4.9 Si–H per nm²; site 1; (*O)₃SiH; bond to *O (a back bond)", "note": "Only a later part of the step has a saddle."}, {"member": "β-Si₃N₄(0001) with 6.0 Si–H and 6.0 NH per nm²; site 1; (*N)₂(*NH)SiH; bond to *N (a back bond)", "note": "Its own record lists a doubt.", "r²SCAN+rVV10": 1.08, "CCSD(T) on a cluster": 1.22, "HSE06-D3(BJ)": 1.16, "rev-vdW-DF2": 1.06, "RPBE": 1.25, "ωB97M-V on a cluster": 1.17}, {"member": "β-Si₃N₄(0001) with 6.0 Si–H and 6.0 NH per nm²; site 1; (*N)₂(*NH)SiH; bond to *NH (a back bond)", "note": "Its own record lists a doubt. The bond may stay as a dative one, so this is an addition across it.", "r²SCAN+rVV10": 1.08, "CCSD(T) on a cluster": 1.21, "HSE06-D3(BJ)": 1.15, "rev-vdW-DF2": 1.11, "RPBE": 1.56, "ωB97M-V on a cluster": 1.15}], "agreement": {"margin": 0.03, "all methods but CCSD(T) on a cluster and RPBE and ωB97M-V on a cluster": {"on_each_member's_sign": {"agree": 2, "disagree": 0}, "on_each_pair's_order": {"agree": 0, "disagree": 0, "too_close_to_tell": 1}}, "all methods": {"on_each_member's_sign": {"agree": 2, "disagree": 0}, "on_each_pair's_order": {"agree": 0, "disagree": 0, "too_close_to_tell": 1}}, "HSE06-D3(BJ) against r²SCAN+rVV10": {"on_each_member's_sign": {"agree": 2, "disagree": 0}, "on_each_pair's_order": {"agree": 0, "disagree": 0, "too_close_to_tell": 1}, "mean_difference": 0.075, "mean_absolute_difference_as_percent_of_the_mean_size": 6.9, "mean_absolute_difference_in_changes_between_members_as_percent_of_their_mean_size": null}, "rev-vdW-DF2 against r²SCAN+rVV10": {"on_each_member's_sign": {"agree": 2, "disagree": 0}, "on_each_pair's_order": {"agree": 0, "disagree": 0, "too_close_to_tell": 1}, "mean_difference": 0.005, "mean_absolute_difference_as_percent_of_the_mean_size": 2.3, "mean_absolute_difference_in_changes_between_members_as_percent_of_their_mean_size": null}, "CCSD(T) on a cluster against r²SCAN+rVV10": {"on_each_member's_sign": {"agree": 2, "disagree": 0}, "on_each_pair's_order": {"agree": 0, "disagree": 0, "too_close_to_tell": 1}, "mean_difference": 0.135, "mean_absolute_difference_as_percent_of_the_mean_size": 12.5, "mean_absolute_difference_in_changes_between_members_as_percent_of_their_mean_size": null}, "RPBE against r²SCAN+rVV10": {"on_each_member's_sign": {"agree": 2, "disagree": 0}, "on_each_pair's_order": {"agree": 0, "disagree": 0, "too_close_to_tell": 1}, "mean_difference": 0.325, "mean_absolute_difference_as_percent_of_the_mean_size": 30.1, "mean_absolute_difference_in_changes_between_members_as_percent_of_their_mean_size": null}, "ωB97M-V on a cluster against r²SCAN+rVV10": {"on_each_member's_sign": {"agree": 2, "disagree": 0}, "on_each_pair's_order": {"agree": 0, "disagree": 0, "too_close_to_tell": 1}, "mean_difference": 0.08, "mean_absolute_difference_as_percent_of_the_mean_size": 7.4, "mean_absolute_difference_in_changes_between_members_as_percent_of_their_mean_size": null}}}, {"quantity": "the largest rise on the whole way from the reactants to the products, any desorption included, in eV", "methods_and_checks": ["Plane-wave PAW DFT on slabs in VASP 6.6.1, with no zero-point terms. A learned potential proposed the structures, r²SCAN+rVV10 converged them, and any other method is a single point on those. Where 17 saddles from the same search were set against experiments, mostly for small molecules on silicon and metals, r²SCAN+rVV10's energy from the gas was off by 0.38 eV on average (70% of their mean size), and too low in 16. Against seven measured activation energies of eliminations from silanes, halodisilanes and germanes in the gas, r²SCAN+rVV10 with zero-point terms was off by 0.18 eV on average (8%), and missed our mark on the changes between like reactions (0.28 eV off, or about 100% of their mean size). On those molecules ωB97M-V (7%) and CCSD(T) (5%) met our marks. The highest step of one atom's removal didn't predict the measured activation energies of eight whole etches of Si and SiO₂, and missed our mark. Three of those, all by halogens or their atoms, had a stage for which no path to a stable product was found, and the other five were off by 0.8 eV on average (about 80%). These checks, and any counts of repeated searches, are from calculations in our DFT code, another code. The quickest 26 of 28 steps that were searched afresh in both codes had the same sort of outcome, though in one a search found only a part of the path. Their r²SCAN+rVV10 barriers and other energies differed by a mean 0.018 eV (under 2%), and by at most 0.05 eV but for two reaction energies (0.13 and 0.28 eV), whose searches probably found different products. The other 2 weren't compared. RPBE has no dispersion term, so can put a state that dispersion binds, as it does a large adsorbed molecule, far too high. The methods' agreement is therefore also counted without it. A value “on a cluster” is a hybrid's on the slab, corrected to the named method on a cluster that is cut from it, and so isn't independent of that hybrid's."], "members": [{"member": "α-cristobalite SiO₂(101) with 4.9 Si–H per nm²; site 1; (*O)₃SiH; bond to *O (a back bond)", "note": "Only a later part of the step has a saddle."}, {"member": "β-Si₃N₄(0001) with 6.0 Si–H and 6.0 NH per nm²; site 1; (*N)₂(*NH)SiH; bond to *N (a back bond)", "note": "Its own record lists a doubt. In r²SCAN+rVV10 its surface after the step lies 0.43 eV above the lowest product found, so a better way to the gas may need up to that much less.", "r²SCAN+rVV10": 1.09, "CCSD(T) on a cluster": 1.22, "HSE06-D3(BJ)": 1.16, "rev-vdW-DF2": 1.19, "RPBE": 1.25, "ωB97M-V on a cluster": 1.17}, {"member": "β-Si₃N₄(0001) with 6.0 Si–H and 6.0 NH per nm²; site 1; (*N)₂(*NH)SiH; bond to *NH (a back bond)", "note": "Its own record lists a doubt. The bond may stay as a dative one, so this is an addition across it. It includes the relay's own desorption.", "r²SCAN+rVV10": 1.19, "CCSD(T) on a cluster": 1.21, "HSE06-D3(BJ)": 1.2, "rev-vdW-DF2": 1.16, "RPBE": 1.56, "ωB97M-V on a cluster": 1.15}], "agreement": {"margin": 0.03, "all methods but CCSD(T) on a cluster and RPBE and ωB97M-V on a cluster": {"on_each_member's_sign": {"agree": 2, "disagree": 0}, "on_each_pair's_order": {"agree": 0, "disagree": 0, "too_close_to_tell": 1}}, "all methods": {"on_each_member's_sign": {"agree": 2, "disagree": 0}, "on_each_pair's_order": {"agree": 0, "disagree": 0, "too_close_to_tell": 1}}, "HSE06-D3(BJ) against r²SCAN+rVV10": {"on_each_member's_sign": {"agree": 2, "disagree": 0}, "on_each_pair's_order": {"agree": 1, "disagree": 0}, "mean_difference": 0.04, "mean_absolute_difference_as_percent_of_the_mean_size": 3.5, "mean_absolute_difference_in_changes_between_members_as_percent_of_their_mean_size": 60.0}, "rev-vdW-DF2 against r²SCAN+rVV10": {"on_each_member's_sign": {"agree": 2, "disagree": 0}, "on_each_pair's_order": {"agree": 0, "disagree": 0, "too_close_to_tell": 1}, "mean_difference": 0.035, "mean_absolute_difference_as_percent_of_the_mean_size": 5.7, "mean_absolute_difference_in_changes_between_members_as_percent_of_their_mean_size": 130.0}, "CCSD(T) on a cluster against r²SCAN+rVV10": {"on_each_member's_sign": {"agree": 2, "disagree": 0}, "on_each_pair's_order": {"agree": 0, "disagree": 0, "too_close_to_tell": 1}, "mean_difference": 0.075, "mean_absolute_difference_as_percent_of_the_mean_size": 6.6, "mean_absolute_difference_in_changes_between_members_as_percent_of_their_mean_size": 110.0}, "RPBE against r²SCAN+rVV10": {"on_each_member's_sign": {"agree": 2, "disagree": 0}, "on_each_pair's_order": {"agree": 1, "disagree": 0}, "mean_difference": 0.265, "mean_absolute_difference_as_percent_of_the_mean_size": 23.2, "mean_absolute_difference_in_changes_between_members_as_percent_of_their_mean_size": 210.0}, "ωB97M-V on a cluster against r²SCAN+rVV10": {"on_each_member's_sign": {"agree": 2, "disagree": 0}, "on_each_pair's_order": {"agree": 0, "disagree": 0, "too_close_to_tell": 1}, "mean_difference": 0.02, "mean_absolute_difference_as_percent_of_the_mean_size": 5.3, "mean_absolute_difference_in_changes_between_members_as_percent_of_their_mean_size": 120.0}}}, {"quantity": "the saddle's energy from the gas, in eV", "methods_and_checks": ["Plane-wave PAW DFT on slabs in VASP 6.6.1, with no zero-point terms. A learned potential proposed the structures, r²SCAN+rVV10 converged them, and any other method is a single point on those. Where 17 saddles from the same search were set against experiments, mostly for small molecules on silicon and metals, r²SCAN+rVV10's energy from the gas was off by 0.38 eV on average (70% of their mean size), and too low in 16. Against seven measured activation energies of eliminations from silanes, halodisilanes and germanes in the gas, r²SCAN+rVV10 with zero-point terms was off by 0.18 eV on average (8%), and missed our mark on the changes between like reactions (0.28 eV off, or about 100% of their mean size). On those molecules ωB97M-V (7%) and CCSD(T) (5%) met our marks. The highest step of one atom's removal didn't predict the measured activation energies of eight whole etches of Si and SiO₂, and missed our mark. Three of those, all by halogens or their atoms, had a stage for which no path to a stable product was found, and the other five were off by 0.8 eV on average (about 80%). These checks, and any counts of repeated searches, are from calculations in our DFT code, another code. The quickest 26 of 28 steps that were searched afresh in both codes had the same sort of outcome, though in one a search found only a part of the path. Their r²SCAN+rVV10 barriers and other energies differed by a mean 0.018 eV (under 2%), and by at most 0.05 eV but for two reaction energies (0.13 and 0.28 eV), whose searches probably found different products. The other 2 weren't compared. RPBE has no dispersion term, so can put a state that dispersion binds, as it does a large adsorbed molecule, far too high. The methods' agreement is therefore also counted without it. A value “on a cluster” is a hybrid's on the slab, corrected to the named method on a cluster that is cut from it, and so isn't independent of that hybrid's."], "members": [{"member": "α-cristobalite SiO₂(101) with 4.9 Si–H per nm²; site 1; (*O)₃SiH; bond to *O (a back bond)", "note": "Only a later part of the step has a saddle."}, {"member": "β-Si₃N₄(0001) with 6.0 Si–H and 6.0 NH per nm²; site 1; (*N)₂(*NH)SiH; bond to *N (a back bond)", "note": "Its own record lists a doubt.", "r²SCAN+rVV10": -0.11, "CCSD(T) on a cluster": 0.26, "HSE06-D3(BJ)": 0.07, "rev-vdW-DF2": -0.05, "RPBE": 0.68, "ωB97M-V on a cluster": 0.15}, {"member": "β-Si₃N₄(0001) with 6.0 Si–H and 6.0 NH per nm²; site 1; (*N)₂(*NH)SiH; bond to *NH (a back bond)", "note": "Its own record lists a doubt. The bond may stay as a dative one, so this is an addition across it.", "r²SCAN+rVV10": -0.13, "CCSD(T) on a cluster": 0.22, "HSE06-D3(BJ)": 0.04, "rev-vdW-DF2": -0.02, "RPBE": 1.0, "ωB97M-V on a cluster": 0.11}], "agreement": {"margin": 0.03, "all methods but CCSD(T) on a cluster and RPBE and ωB97M-V on a cluster": {"on_each_member's_sign": {"agree": 0, "disagree": 2}, "on_each_pair's_order": {"agree": 0, "disagree": 0, "too_close_to_tell": 1}}, "all methods": {"on_each_member's_sign": {"agree": 0, "disagree": 2}, "on_each_pair's_order": {"agree": 0, "disagree": 1}}, "HSE06-D3(BJ) against r²SCAN+rVV10": {"on_each_member's_sign": {"agree": 0, "disagree": 2}, "on_each_pair's_order": {"agree": 0, "disagree": 0, "too_close_to_tell": 1}, "mean_difference": 0.175, "mean_absolute_difference_as_percent_of_the_mean_size": 145.8, "mean_absolute_difference_in_changes_between_members_as_percent_of_their_mean_size": null}, "rev-vdW-DF2 against r²SCAN+rVV10": {"on_each_member's_sign": {"agree": 1, "disagree": 0, "too_close_to_tell": 1}, "on_each_pair's_order": {"agree": 0, "disagree": 0, "too_close_to_tell": 1}, "mean_difference": 0.085, "mean_absolute_difference_as_percent_of_the_mean_size": 70.8, "mean_absolute_difference_in_changes_between_members_as_percent_of_their_mean_size": null}, "CCSD(T) on a cluster against r²SCAN+rVV10": {"on_each_member's_sign": {"agree": 0, "disagree": 2}, "on_each_pair's_order": {"agree": 0, "disagree": 0, "too_close_to_tell": 1}, "mean_difference": 0.36, "mean_absolute_difference_as_percent_of_the_mean_size": 300.0, "mean_absolute_difference_in_changes_between_members_as_percent_of_their_mean_size": null}, "RPBE against r²SCAN+rVV10": {"on_each_member's_sign": {"agree": 0, "disagree": 2}, "on_each_pair's_order": {"agree": 0, "disagree": 0, "too_close_to_tell": 1}, "mean_difference": 0.96, "mean_absolute_difference_as_percent_of_the_mean_size": 800.0, "mean_absolute_difference_in_changes_between_members_as_percent_of_their_mean_size": null}, "ωB97M-V on a cluster against r²SCAN+rVV10": {"on_each_member's_sign": {"agree": 0, "disagree": 2}, "on_each_pair's_order": {"agree": 0, "disagree": 0, "too_close_to_tell": 1}, "mean_difference": 0.25, "mean_absolute_difference_as_percent_of_the_mean_size": 208.3, "mean_absolute_difference_in_changes_between_members_as_percent_of_their_mean_size": null}}}, {"quantity": "the adsorption energy, in eV", "methods_and_checks": ["Plane-wave PAW DFT on slabs in VASP 6.6.1, with no zero-point terms. A learned potential proposed the structures, r²SCAN+rVV10 converged them, and any other method is a single point on those. Where 17 saddles from the same search were set against experiments, mostly for small molecules on silicon and metals, r²SCAN+rVV10's energy from the gas was off by 0.38 eV on average (70% of their mean size), and too low in 16. Against seven measured activation energies of eliminations from silanes, halodisilanes and germanes in the gas, r²SCAN+rVV10 with zero-point terms was off by 0.18 eV on average (8%), and missed our mark on the changes between like reactions (0.28 eV off, or about 100% of their mean size). On those molecules ωB97M-V (7%) and CCSD(T) (5%) met our marks. The highest step of one atom's removal didn't predict the measured activation energies of eight whole etches of Si and SiO₂, and missed our mark. Three of those, all by halogens or their atoms, had a stage for which no path to a stable product was found, and the other five were off by 0.8 eV on average (about 80%). These checks, and any counts of repeated searches, are from calculations in our DFT code, another code. The quickest 26 of 28 steps that were searched afresh in both codes had the same sort of outcome, though in one a search found only a part of the path. Their r²SCAN+rVV10 barriers and other energies differed by a mean 0.018 eV (under 2%), and by at most 0.05 eV but for two reaction energies (0.13 and 0.28 eV), whose searches probably found different products. The other 2 weren't compared. RPBE has no dispersion term, so can put a state that dispersion binds, as it does a large adsorbed molecule, far too high. The methods' agreement is therefore also counted without it. A value “on a cluster” is a hybrid's on the slab, corrected to the named method on a cluster that is cut from it, and so isn't independent of that hybrid's."], "members": [{"member": "α-cristobalite SiO₂(101) with 4.9 Si–H per nm²; site 1; (*O)₃SiH; bond to *O (a back bond)", "note": "Its own record lists a doubt. Its path starts with one bond already parted, for which no saddle was located.", "r²SCAN+rVV10": -0.98, "CCSD(T) on a cluster": -0.8, "HSE06-D3(BJ)": -0.9, "rev-vdW-DF2": -0.89, "RPBE": -0.35, "ωB97M-V on a cluster": -0.85}, {"member": "β-Si₃N₄(0001) with 6.0 Si–H and 6.0 NH per nm²; site 1; (*N)₂(*NH)SiH; bond to *N (a back bond)", "note": "Its own record lists a doubt.", "r²SCAN+rVV10": -1.18, "CCSD(T) on a cluster": -0.96, "HSE06-D3(BJ)": -1.09, "rev-vdW-DF2": -1.11, "RPBE": -0.57, "ωB97M-V on a cluster": -1.02}, {"member": "β-Si₃N₄(0001) with 6.0 Si–H and 6.0 NH per nm²; site 1; (*N)₂(*NH)SiH; bond to *NH (a back bond)", "note": "Its own record lists a doubt. The bond may stay as a dative one, so this is an addition across it.", "r²SCAN+rVV10": -1.21, "CCSD(T) on a cluster": -0.99, "HSE06-D3(BJ)": -1.11, "rev-vdW-DF2": -1.13, "RPBE": -0.56, "ωB97M-V on a cluster": -1.04}], "agreement": {"margin": 0.03, "all methods but CCSD(T) on a cluster and RPBE and ωB97M-V on a cluster": {"on_each_member's_sign": {"agree": 3, "disagree": 0}, "on_each_pair's_order": {"agree": 2, "disagree": 0, "too_close_to_tell": 1}}, "all methods": {"on_each_member's_sign": {"agree": 3, "disagree": 0}, "on_each_pair's_order": {"agree": 2, "disagree": 0, "too_close_to_tell": 1}}, "HSE06-D3(BJ) against r²SCAN+rVV10": {"on_each_member's_sign": {"agree": 3, "disagree": 0}, "on_each_pair's_order": {"agree": 2, "disagree": 0, "too_close_to_tell": 1}, "mean_difference": 0.09, "mean_absolute_difference_as_percent_of_the_mean_size": 8.0, "mean_absolute_difference_in_changes_between_members_as_percent_of_their_mean_size": 8.7}, "rev-vdW-DF2 against r²SCAN+rVV10": {"on_each_member's_sign": {"agree": 3, "disagree": 0}, "on_each_pair's_order": {"agree": 2, "disagree": 0, "too_close_to_tell": 1}, "mean_difference": 0.08, "mean_absolute_difference_as_percent_of_the_mean_size": 7.1, "mean_absolute_difference_in_changes_between_members_as_percent_of_their_mean_size": 8.7}, "CCSD(T) on a cluster against r²SCAN+rVV10": {"on_each_member's_sign": {"agree": 3, "disagree": 0}, "on_each_pair's_order": {"agree": 2, "disagree": 0, "too_close_to_tell": 1}, "mean_difference": 0.207, "mean_absolute_difference_as_percent_of_the_mean_size": 18.4, "mean_absolute_difference_in_changes_between_members_as_percent_of_their_mean_size": 17.4}, "RPBE against r²SCAN+rVV10": {"on_each_member's_sign": {"agree": 3, "disagree": 0}, "on_each_pair's_order": {"agree": 2, "disagree": 0, "too_close_to_tell": 1}, "mean_difference": 0.63, "mean_absolute_difference_as_percent_of_the_mean_size": 56.1, "mean_absolute_difference_in_changes_between_members_as_percent_of_their_mean_size": 17.4}, "ωB97M-V on a cluster against r²SCAN+rVV10": {"on_each_member's_sign": {"agree": 3, "disagree": 0}, "on_each_pair's_order": {"agree": 2, "disagree": 0, "too_close_to_tell": 1}, "mean_difference": 0.153, "mean_absolute_difference_as_percent_of_the_mean_size": 13.6, "mean_absolute_difference_in_changes_between_members_as_percent_of_their_mean_size": 17.4}}}, {"quantity": "the reaction energy, in eV", "methods_and_checks": ["Plane-wave PAW DFT on slabs in VASP 6.6.1, with no zero-point terms. A learned potential proposed the structures, r²SCAN+rVV10 converged them, and any other method is a single point on those. Where 17 saddles from the same search were set against experiments, mostly for small molecules on silicon and metals, r²SCAN+rVV10's energy from the gas was off by 0.38 eV on average (70% of their mean size), and too low in 16. Against seven measured activation energies of eliminations from silanes, halodisilanes and germanes in the gas, r²SCAN+rVV10 with zero-point terms was off by 0.18 eV on average (8%), and missed our mark on the changes between like reactions (0.28 eV off, or about 100% of their mean size). On those molecules ωB97M-V (7%) and CCSD(T) (5%) met our marks. The highest step of one atom's removal didn't predict the measured activation energies of eight whole etches of Si and SiO₂, and missed our mark. Three of those, all by halogens or their atoms, had a stage for which no path to a stable product was found, and the other five were off by 0.8 eV on average (about 80%). These checks, and any counts of repeated searches, are from calculations in our DFT code, another code. The quickest 26 of 28 steps that were searched afresh in both codes had the same sort of outcome, though in one a search found only a part of the path. Their r²SCAN+rVV10 barriers and other energies differed by a mean 0.018 eV (under 2%), and by at most 0.05 eV but for two reaction energies (0.13 and 0.28 eV), whose searches probably found different products. The other 2 weren't compared. RPBE has no dispersion term, so can put a state that dispersion binds, as it does a large adsorbed molecule, far too high. The methods' agreement is therefore also counted without it. A value “on a cluster” is a hybrid's on the slab, corrected to the named method on a cluster that is cut from it, and so isn't independent of that hybrid's."], "members": [{"member": "α-cristobalite SiO₂(101) with 4.9 Si–H per nm²; site 1; (*O)₃SiH; bond to *O (a back bond)", "note": "Its own record lists a doubt. It's to the lowest product found, which is at another bond or site than the path. The path's own is +0.02 eV in r²SCAN+rVV10.", "r²SCAN+rVV10": -0.42, "HSE06-D3(BJ)": -0.28, "rev-vdW-DF2": -0.34, "RPBE": -0.06}, {"member": "β-Si₃N₄(0001) with 6.0 Si–H and 6.0 NH per nm²; site 1; (*N)₂(*NH)SiH; bond to *N (a back bond)", "note": "Its own record lists a doubt. It's to the lowest product found, which is at another bond or site than the path. The path's own is -0.09 eV in r²SCAN+rVV10.", "r²SCAN+rVV10": -0.52, "HSE06-D3(BJ)": -0.34, "rev-vdW-DF2": -0.39, "RPBE": -0.15}, {"member": "β-Si₃N₄(0001) with 6.0 Si–H and 6.0 NH per nm²; site 1; (*N)₂(*NH)SiH; bond to *NH (a back bond)", "note": "Its own record lists a doubt. The bond may stay as a dative one, so this is an addition across it.", "r²SCAN+rVV10": -0.01, "CCSD(T) on a cluster": 0.12, "HSE06-D3(BJ)": 0.09, "rev-vdW-DF2": 0.04, "RPBE": 0.42, "ωB97M-V on a cluster": 0.05}], "agreement": {"margin": 0.03, "all methods but RPBE and CCSD(T) on a cluster and ωB97M-V on a cluster": {"on_each_member's_sign": {"agree": 2, "disagree": 0, "too_close_to_tell": 1}, "on_each_pair's_order": {"agree": 3, "disagree": 0}}, "all methods": {"on_each_member's_sign": {"agree": 2, "disagree": 0, "too_close_to_tell": 1}, "on_each_pair's_order": {"agree": 3, "disagree": 0}}, "HSE06-D3(BJ) against r²SCAN+rVV10": {"on_each_member's_sign": {"agree": 2, "disagree": 0, "too_close_to_tell": 1}, "on_each_pair's_order": {"agree": 3, "disagree": 0}, "mean_difference": 0.14, "mean_absolute_difference_as_percent_of_the_mean_size": 44.2, "mean_absolute_difference_in_changes_between_members_as_percent_of_their_mean_size": 15.7}, "rev-vdW-DF2 against r²SCAN+rVV10": {"on_each_member's_sign": {"agree": 2, "disagree": 0, "too_close_to_tell": 1}, "on_each_pair's_order": {"agree": 3, "disagree": 0}, "mean_difference": 0.0867, "mean_absolute_difference_as_percent_of_the_mean_size": 27.4, "mean_absolute_difference_in_changes_between_members_as_percent_of_their_mean_size": 15.7}, "RPBE against r²SCAN+rVV10": {"on_each_member's_sign": {"agree": 2, "disagree": 0, "too_close_to_tell": 1}, "on_each_pair's_order": {"agree": 3, "disagree": 0}, "mean_difference": 0.387, "mean_absolute_difference_as_percent_of_the_mean_size": 122.1, "mean_absolute_difference_in_changes_between_members_as_percent_of_their_mean_size": 13.7}}}]}